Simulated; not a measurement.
{"formula": "La4Sb2AsS", "space_group": "P2/m", "property": "Bader charges", "method": {"name": "r²SCAN+rVV10, with Bader's analysis of the density", "program": "our DFT code", "known_error": "In our tests on over 100 crystals, our DFT code's and VASP's mean charges of an element differed by 0.01 e in the median, and by about 0.3 e at most, in perchlorates, where our DFT code's match a calculation with all the electrons."}, "notes": ["A Bader charge is not an oxidation state: in a salt it's usually smaller, and in an alloy it also counts how the atoms share the space.", "Our own script averages the atoms' charges, and gives any maximum of the density on a bond between two like atoms of a non-metal or metalloid to those atoms.", "Electrons between the atoms, as in an electride, count as an atom's unless the density has a maximum there.", "The values leave out spin–orbit coupling."], "structure": {"cell": {"a": 7.677, "b": 4.444, "c": 7.7, "beta": 109.4}, "sites": [["La", "2m", 0.245, 0, 0.7344], ["La", "2n", 0.2548, 0.5, 0.2654], ["Sb", "1a", 0, 0, 0], ["Sb", "1e", 0.5, 0.5, 0], ["As", "1f", 0, 0.5, 0.5], ["S", "1g", 0.5, 0, 0.5]], "relaxed_in": "r²SCAN+rVV10", "starting_structure": "a calculated one from the Alexandria database"}, "values": {"mean_charges_e": {"La": 1.61, "Sb": -1.62, "As": -1.74, "S": -1.47}, "mean_basin_volumes_Å3": {"La": 23.7, "Sb": 42.5, "As": 36.1, "S": 31.7}}, "ground_state": {"method": "r²SCAN+rVV10", "program": "our DFT code", "energy_above_hull_meV_per_atom": 27, "magnetic_order": "none"}, "run_times": {"this_property": ["Our DFT code, r²SCAN+rVV10 single point with Bader charges (8 atoms, 378 k-points): 19 s on 16 vCPUs (AMD EPYC)."]}}